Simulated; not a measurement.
{"reaction": "NbI3 → NbI2 + I", "what": "Loss of I from niobium triiodide as a radical, in the gas", "about": "Each species is calculated as one uncharged molecule in vacuum, in its lowest form found, whatever its form in a real solid, liquid or vapour. Molecules are chosen to fill series, and some have never been made.", "series": ["Loss of I from MI3 as a radical, in the gas", "Loss of X from NbX3 as a radical, in the gas", "Loss of I from NbIₙ as a radical, in the gas"], "method": {"program": "The DFT code, in Gaussian basis sets, with all electrons and scalar relativity (X2C).", "structures": "Shapes, conformers and spins were searched with the learned potential OrbMol-v2. The lowest few of each spin were then relaxed in PBE0-D3(BJ), which also gave the harmonic vibrations. That used x2c-TZVPPall on C and H, and the energies' basis on other atoms.", "energies": "Single points on those structures, each with a search for lower electronic states, in x2c-TZVPPall (quadruple zeta from K on) with added diffuse functions, and with no counterpoise correction. Open shells are unrestricted, and so is a singlet where that lowers it. Each species has the spin that is lowest in ωB97M-V, which is the main method. ωB97M(2) is a double hybrid. Its second-order term can fail badly for a partly filled d shell, above all in the first row.", "CCSD(T)": "On restricted Hartree–Fock orbitals, in x2c-TZVPPall, plus MP2's change on going to x2c-QZVPPall with added diffuse functions. Hf to Hg instead have cc-pwCVTZ-PP and cc-pwCVQZ-PP, with core potentials. The valence is correlated, with any shells just under it, and the rest is frozen. It isn't extrapolated to a complete basis.", "thermal_terms": "An ideal gas at 1 bar, of rigid rotors with PBE0-D3(BJ)'s unscaled harmonic vibrations. The entropy of modes under about 100 cm⁻¹ is damped by Grimme's formula. Only one conformer counts, so entropies and free energies of floppy molecules are rough. All the methods share these terms, and the spin–orbit shift.", "charges_and_bond_orders": "Intrinsic charges and spin populations come from the DFT code's own form of intrinsic atomic orbitals, and bond orders are Wiberg–Mayer indices in similar orbitals.", "spin_orbit_coupling": "Its shift is that of self-consistent two-component PBE0, in a triple-zeta basis with spin–orbit core potentials on heavy atoms. A light degenerate radical has its first-order lowering instead, and a free F, Cl or Br atom has its hydride's shift plus that lowering (an atom's from the DFT code's built-in PBE atom)."}, "check_against_measurements": "This reaction counts as unchecked, as the check had too few cases like it. On 30 measured transition metals' bond enthalpies (nearly all to F, Cl or methyl, and none of them to Zr or Hf), ωB97M-V is off by a mean of 18 kJ/mol (4.8%), and passes the marks that were set beforehand.", "check_of_the_search": "Of 139 random reactions that were searched again, with 2.5 times the effort and other random starts, 0 of 263 species and 2 of 32 saddles came out over 4 kJ/mol lower. The largest fall in a barrier was 41 kJ/mol (13%). The reaction enthalpies moved by a mean of 0.1 kJ/mol (0.04%). That leaves out 1 whose repeat hadn't ended.", "products_less_reactants": {"enthalpy_at_298_K_kJ_per_mol": {"ωB97M-V": 269.2, "PBE0-D3(BJ)": 284.0, "r²SCAN-D4": 288.8, "ωB97M(2)": 284.8, "CCSD(T)": 282.9}, "agreement": "The 5 values agree on its sign. They span 20 kJ/mol, or 7% of ωB97M-V's.", "its_parts_kJ_per_mol": {"ωB97M-V electronic energy": 301.0, "spin–orbit shift": -30.2, "PBE0-D3(BJ) zero-point energy": -2.1, "heating to 298 K": 0.5}, "PBE0-D3(BJ)_entropy_at_298_K_J_per_mol_K": 120, "ωB97M-V_Gibbs_energy_at_1_bar_kJ_per_mol": {"298 K": 233, "500 K": 207, "700 K": 181}, "D3(BJ)_dispersion's_part_of_PBE0's_value_kJ_per_mol": 9.7}, "the_broken_bond_in_PBE0-D3(BJ)": {"ligand": "I", "distances_Å": {"Nb–I": 2.63}, "bond_order": 1.09, "relaxed_force_constant_N_per_m": 160, "ligand's_intrinsic_charge_e": -0.26, "ligand's_Bader_charge_e": -0.47, "electronic_energy_to_part_the_unrelaxed_fragments_kJ_per_mol": 327, "their_relaxation_afterwards_kJ_per_mol": {"the rest": -12, "the ligand": 0}}, "ceilings_on_the_rate": {"method": "A rough ceiling, as no path was searched: the equilibrium constant, times the rate at which the two products would rejoin if every collision of hard spheres 5 Å across did so, and at most kT/h. A barrier to rejoining, a change of spin or the need to line up makes the real rate lower, perhaps by powers of ten. It's the forward rate alone, in the high-pressure limit, so a small molecule at a reactor's pressure can be far slower, and a surface far faster. The rates aren't checked against measurements, and an error of 10 kJ/mol changes one 8-fold at 300 °C. The methods share their entropies, whose error can be tenfold too, and isn't in the spread.", "200 °C": {"log10_of_the_rate_per_s": {"ωB97M-V": -13.7, "PBE0-D3(BJ)": -15.3, "r²SCAN-D4": -15.8, "ωB97M(2)": -15.4, "CCSD(T)": -15.2}, "spread_across_methods_in_powers_of_ten": 2.2, "in_ωB97M-V": {"set_by": "the products' parting", "ΔH_kJ_per_mol": 269, "log10_of_the_prefactor_of_exp(−ΔH/RT)_per_s": 16.0}}, "300 °C": {"log10_of_the_rate_per_s": {"ωB97M-V": -8.5, "PBE0-D3(BJ)": -9.8, "r²SCAN-D4": -10.2, "ωB97M(2)": -9.9, "CCSD(T)": -9.7}, "spread_across_methods_in_powers_of_ten": 1.8, "in_ωB97M-V": {"set_by": "the products' parting", "ΔH_kJ_per_mol": 268, "log10_of_the_prefactor_of_exp(−ΔH/RT)_per_s": 16.0}}, "400 °C": {"log10_of_the_rate_per_s": {"ωB97M-V": -4.8, "PBE0-D3(BJ)": -5.9, "r²SCAN-D4": -6.3, "ωB97M(2)": -6.0, "CCSD(T)": -5.9}, "spread_across_methods_in_powers_of_ten": 1.5, "in_ωB97M-V": {"set_by": "the products' parting", "ΔH_kJ_per_mol": 268, "log10_of_the_prefactor_of_exp(−ΔH/RT)_per_s": 16.0}}}, "species": [{"species": "NbI3", "name": "niobium triiodide", "formula": "I3Nb", "spin": "triplet", "⟨S²⟩_in_ωB97M-V": 2.012, "spins_tried": ["singlet", "triplet"], "electronic_energies_of_other_low_spins_over_this_one_kJ_per_mol": {"broken-symmetry singlet (a mixture of spins, with ⟨S²⟩ = 0.88 in ωB97M-V)": {"ωB97M-V": 23.2, "PBE0-D3(BJ)": 26.7, "r²SCAN-D4": 21.2, "ωB97M(2)": 25.6}}, "starts_relaxed": {"by the learned potential": 34, "by DFT, until clearly higher": 10}, "in_PBE0-D3(BJ)": {"bonds_to_the_centre": [{"ligand": "I", "count": 1, "distances_Å": {"Nb–I": 2.614}, "bond_order": 1.14, "relaxed_force_constant_N_per_m": 181, "ligand's_intrinsic_charge_e": -0.23}, {"ligand": "I", "count": 2, "distances_Å": {"Nb–I": 2.63}, "bond_order": 1.09, "relaxed_force_constant_N_per_m": 160, "ligand's_intrinsic_charge_e": -0.26}], "angles_degrees": {"I–Nb–I": [112, 124]}, "centre's_charge_e": {"intrinsic": 0.75, "Bader": 1.39}, "centre's_intrinsic_spin_population": 2.1, "dipole_moment_D": 0.93, "highest_filled_level_eV": -6.18, "orbital_gap_eV": 2.49, "zero_point_energy_kJ_per_mol": 4.7, "entropy_at_298_K_J_per_mol_K": 404, "strongest_harmonic_infrared_bands_[cm⁻¹,km/mol]": [[236, 134], [282, 55]], "atoms_Å": "Nb 0.000 0.000 0.000; I 0.508 1.586 -2.014; I 1.770 -0.657 1.831; I -2.336 -1.126 0.439"}}, {"species": "NbI2", "name": "niobium diiodide", "formula": "I2Nb", "spin": "quartet", "⟨S²⟩_in_ωB97M-V": 3.765, "spins_tried": ["doublet", "quartet"], "electronic_energies_of_other_low_spins_over_this_one_kJ_per_mol": {"broken-symmetry doublet (a mixture of spins, with ⟨S²⟩ = 1.65 in ωB97M-V)": {"ωB97M-V": 48.2, "PBE0-D3(BJ)": 56.5, "r²SCAN-D4": 49.7, "ωB97M(2)": 58.0}}, "starts_relaxed": {"by the learned potential": 14, "by DFT, until clearly higher": 6}, "in_PBE0-D3(BJ)": {"bonds_to_the_centre": [{"ligand": "I", "count": 2, "distances_Å": {"Nb–I": 2.644}, "bond_order": 1.04, "relaxed_force_constant_N_per_m": 162, "ligand's_intrinsic_charge_e": -0.32}], "angles_degrees": {"I–Nb–I": [167]}, "centre's_charge_e": {"intrinsic": 0.65, "Bader": 1.07}, "centre's_intrinsic_spin_population": 3.19, "dipole_moment_D": 0.45, "highest_filled_level_eV": -6.49, "orbital_gap_eV": 3.16, "zero_point_energy_kJ_per_mol": 2.7, "entropy_at_298_K_J_per_mol_K": 343, "strongest_harmonic_infrared_bands_[cm⁻¹,km/mol]": [[272, 97]], "atoms_Å": "Nb 0.000 0.000 0.000; I -2.299 0.148 1.298; I 2.100 -0.705 -1.444"}}, {"species": "I", "name": "iodine atom", "formula": "I", "smiles": "[I]", "spin": "doublet", "⟨S²⟩_in_ωB97M-V": 0.753}], "run_times": ["search over shapes, conformers and spins, with the learned potential OrbMol-v2, 2 runs (3 to 4 atoms): 12 to 18 s each on 4 vCPUs (AMD EPYC).", "PBE0-D3(BJ) relaxations and vibrations, in the DFT code, 3 runs (1 to 4 atoms): 6 to 7,992 s each on 4 vCPUs (AMD EPYC).", "single points in four functionals, with PBE0's charges and bond orders, in the DFT code, 5 runs (1 to 4 atoms): 7 to 816 s each on 4 vCPUs (AMD EPYC).", "PBE0 single points without and with spin–orbit coupling, in the DFT code, 3 runs (1 to 4 atoms): 4 to 115 s each on 4 vCPUs (AMD EPYC).", "CCSD(T) in a triple-zeta basis, and MP2 in a quadruple-zeta one, in the DFT code (4 atoms): 1,324 s on 16 vCPUs (AMD EPYC).", "CCSD(T) in a triple-zeta basis, and MP2 in a quadruple-zeta one, in the DFT code (3 atoms): 196 s on 8 vCPUs (AMD EPYC).", "CCSD(T) in a triple-zeta basis, and MP2 in a quadruple-zeta one, in the DFT code (1 atoms): 5 s on 4 vCPUs (AMD EPYC).", "PBE0-D3(BJ) single points of the two unrelaxed fragments, in the DFT code (3 atoms): 28 s on 4 vCPUs (AMD EPYC)."]}